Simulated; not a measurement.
{"formula": "NiF2", "space_group": "Pa-3", "property": "Bader charges", "method": {"name": "r²SCAN+U (U = 2.4 eV on Ni), with Bader's analysis of the density", "program": "our DFT code", "known_error": "In our tests on over 100 crystals, our DFT code's and VASP's mean charges of an element differed by 0.01 e in the median, and by about 0.3 e at most, in perchlorates, where our DFT code's match a calculation with all the electrons."}, "notes": ["A Bader charge is not an oxidation state: in a salt it's usually smaller, and in an alloy it also counts how the atoms share the space.", "Our own script averages the atoms' charges, and gives any maximum of the density on a bond between two like atoms of a non-metal or metalloid to those atoms.", "The remaining notes are on the crystal's structure and ground state.", "In our tests on five chlorides and bromides, the gap in r²SCAN with a U was up to 1.5 eV too narrow. We have tested no fluoride, whose gap may be several eV too narrow.", "r²SCAN+U can choose the wrong magnetic order, or give one to a crystal that really has none."], "caution": "The crystal's structure or ground state is in some doubt; see the notes after the results.", "values": {"mean_charges_e": {"Ni": 1.51, "F": -0.76}, "mean_basin_volumes_Å3": {"Ni": 8.8, "F": 10.8}}, "structure": {"cell": {"a": 4.956}, "sites": [["Ni", "4a", 0, 0, 0], ["F", "8c", 0.3442, 0.3442, 0.3442]], "relaxed_in": "r²SCAN+U (U = 2.4 eV on Ni)", "starting_structure": "a calculated one from the Alexandria database"}, "ground_state": {"method": "r²SCAN+U", "program": "our DFT code", "energy_above_hull_meV_per_atom": 41, "magnetic_order": "antiferromagnetic"}, "notes_on_the_results": {"notes": ["The remaining notes are on the crystal's structure and ground state.", "The crystal lies 41 meV per atom above another structure of this formula, a measured one (COD 2100985) in space group P4_2/mnm."]}, "run_times": {"this_property": ["Our DFT code, r²SCAN+U single point with Bader charges (12 atoms, 432 k-points, spin-polarised): 26 s on 16 vCPUs (AMD EPYC)."]}}